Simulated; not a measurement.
{"formula": "SrCa2P2", "space_group": "P-3m1", "property": "surface energy and band edges", "of": {"face": "(0 0 0 1)", "termination": "Ca, with P at 0.81 Å beneath it as cut"}, "method": {"name": "r²SCAN+rVV10 on a slab, with HSE06 for the band edges that are marked so", "program": "dft", "known_error": "In our tests on ten faces, ionisation energies were on average 0.4 eV off in HSE06 and 0.8 in r²SCAN, and up to 1.1 and 1.7 too low (MgO), and seven faces' affinities 0.3 and 0.4 eV off on average, and up to 0.9 and 1.2; the surface energy is untested."}, "notes": ["The band edges are the crystal's own, and leave out the face's states in the gap.", "The cut breaks 10.5 Ca–P (2.99 Å) bonds per nm², for the two new faces together.", "The slab is bare and stoichiometric. A learned potential (PET-OMat) chose its cut and starting positions, from which r²SCAN+rVV10 relaxed it, with its middle held. A reconstruction may have been missed.", "The remaining notes are on the crystal's structure and ground state.", "The gap in r²SCAN+rVV10 is typically 20 to 30% too narrow, by our tests."], "caution": "Some of these results are doubtful; see the notes after them.", "values": {"surface_energy_J_per_m2": 0.66, "ionisation_energy_eV": 3.02, "electron_affinity_eV": 1.08, "ionisation_energy_hse06_eV": 3.12, "electron_affinity_hse06_eV": 0.8, "gap_at_face_eV": 1.63, "empty_surface_states_below_conduction_bottom_eV": 0.31, "tensile_surface_stress_averaged_over_directions_N_per_m": 1.4, "outer_atoms_move_out_from_slab_middle_A": {"Ca": 0.01}}, "structure": {"cell": {"a": 4.689, "c": 7.435}, "sites": [["Sr", "1a", 0, 0, 0], ["Ca", "2d", "1/3", "2/3", 0.3532], ["P", "2d", "1/3", "2/3", 0.7555]], "relaxed_in": "r²SCAN+rVV10", "starting_structure": "a calculated one from the Alexandria database", "slab": {"atoms": 15, "thickness_A": 22.3, "surface_cell": {"a": 4.69, "b": 4.69, "gamma": 120.0}}}, "ground_state": {"method": "r²SCAN+rVV10", "program": "dft", "energy_above_hull_meV_per_atom": 0, "magnetic_order": "none"}, "notes_on_the_results": {"notes": ["The lowest of the face's empty states lies only 1.39 eV under the vacuum level, and so may reach well outside the face."]}, "run_times": {"this_property": ["The learned potential PET-OMat, first guess at the structure, which DFT may not use (5 atoms): 7 s on 4 vCPUs (Intel Xeon).", "The learned potential PET-OMat, screening and relaxations of candidate slabs, 3 runs (at most 128 atoms): from 22 s (1 face) to 2.5 min (12 faces) on 16 vCPUs (Intel Xeon), summing to 3.5 min.", "r²SCAN+rVV10 relaxation in a fixed cell (10 atoms, 16 k-points, cell with vacuum, 4 steps): 18 s on 4 vCPUs (AMD EPYC).", "r²SCAN+rVV10 relaxation in a fixed cell, 4 runs (cell with vacuum): from 7 s (15 atoms, 16 k-points, 2 steps) to 18 s (40 atoms, 4 k-points, 4 steps) on 16 vCPUs (AMD EPYC), summing to 53 s.", "r²SCAN+rVV10 single point, 7 runs: from 6 s (5 atoms, 100 k-points) to 16 s (20 atoms, 9 k-points, cell with vacuum) on 4 vCPUs (AMD EPYC), summing to 78 s.", "r²SCAN+rVV10 single point, 3 runs (cell with vacuum): from 10 s (20 atoms, 15 k-points) to 34 s (40 atoms, 10 k-points) on 16 vCPUs (AMD EPYC), summing to 58 s.", "r²SCAN+rVV10 single point with band energies, 2 runs (cell with vacuum): 5 s (15 atoms, 25 k-points, bands at 12 k-points) and 31 s (30 atoms, 15 k-points, bands at 26 k-points) on 16 vCPUs (AMD EPYC).", "r²SCAN+rVV10 single point with band energies (5 atoms, 75 k-points, bands at 1 k-point): 8 s on 4 vCPUs (AMD EPYC).", "HSE06 single point with band energies (5 atoms, 75 k-points, bands at 4 k-points): 12 s on 16 vCPUs (AMD EPYC).", "HSE06 single point, 2 runs (9 k-points, cell with vacuum): 8 s (10 atoms) and 26 s (20 atoms) on 16 vCPUs (AMD EPYC).", "Together these used 1.9 vCPU-hours.", "These runs were for 3 cuts of its faces together."]}}